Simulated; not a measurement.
{"formula": "La4CoCu2", "space_group": "C2/m", "property": "a calculation that gave no result", "of": {"calculation": "magnetocrystalline anisotropy", "settings": {"functional": "r2SCAN", "self-consistent": false}}, "method": {"name": "magnetocrystalline anisotropy, for the crystal as relaxed in r²SCAN", "program": "dft"}, "notes": ["The remaining notes are on the crystal's structure and ground state.", "r²SCAN puts the magnetic metals Cr, Fe and Co too low in energy beside many of their compounds, so one that has been made can seem unstable, most of all where that element is among its competing phases.", "r²SCAN can give a metal moments that are too large, or that the real one lacks, and can choose the wrong order."], "structure": {"cell": {"a": 14.185, "b": 4.399, "c": 6.255, "beta": 101.58}, "sites": [["La", "4i", 0.1494, 0, 0.8114], ["La", "4i", 0.4175, 0, 0.73], ["Co", "2a", 0, 0, 0], ["Cu", "4i", 0.237, 0, 0.388]], "relaxed_in": "r²SCAN", "starting_structure": "a calculated one from the Alexandria database"}, "ground_state": {"method": "r²SCAN", "program": "dft", "energy_above_hull_meV_per_atom": 86, "magnetic_order": "ferromagnetic", "kind_of_order_is_decided_in_this_method": false}, "notes_on_the_results": {"notes": ["The anisotropy is not settled, since the spins' response to spin–orbit coupling could not be solved."]}, "run_times": {"this_calculation": ["r²SCAN single point with force-theorem magnetic anisotropy, stopped by an error (7 atoms, 225 k-points, spin-polarised): 85 s on 16 vCPUs (Intel Xeon)."]}}